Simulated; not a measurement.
{"formula": "LuOI", "space_group": "P4/nmm", "property": "refractive index and optical absorption", "method": {"name": "r²SCAN with spin–orbit coupling, by independent particles, with the shift that would give HSE06's gap without the coupling, and without excitons, local fields or phonons", "program": "dft", "known_error": "In our tests it missed 15 measured gaps of compounds of Tl, Pb or Bi by 0.4 eV on average, mostly too low, and eight refractive indices were 4% too high."}, "notes": ["Each transition is smeared by 0.1 eV, which limits how well an onset is placed.", "Local fields would lower the index and the absorption most for light polarised perpendicular to its layers. In our tests on four layered semiconductors, that index less the one within the layers was 0.2 to 0.6 too high, so a large birefringence may be half the real one, and a small one many times too small or of the wrong sign.", "r²SCAN puts lutetium's filled 4f level too high, so it may form the valence top here or mix into it, where a real crystal's doesn't.", "The remaining notes are on the crystal's structure and ground state.", "The gap in r²SCAN+rVV10 is typically 20 to 30% too narrow, by our tests.", "With spin–orbit coupling a gap in r²SCAN+rVV10 is usually too narrow, so it needn't be nearer the real one than the gap without."], "values": {"refractive_index_at_long_wavelengths": 2.17, "electronic_permittivity": 4.71, "refractive_index_at_589_nm": 2.24, "refractive_index_at_589_nm_by_polarisation": {"across c": 2.29, "along c": 2.13}, "birefringence_at_long_wavelengths": 0.136, "birefringence_at_589_nm": 0.156, "abbe_number": 26, "onset_of_direct_absorption_at_1_per_μm_eV": 4.6, "onset_above_band_gap_eV": 0.61, "onset_of_direct_absorption_at_10_per_μm_eV": 5.11, "direct_absorption_at_589_nm_per_μm": 0, "efficiency_of_an_ideal_solar_cell_0.5_μm_thick_by_direct_absorption_percent": 0.0}, "structure": {"origin_choice": 2, "cell": {"a": 3.842, "c": 9.159}, "sites": [["Lu", "2c", 0.25, 0.25, 0.116], ["O", "2a", 0.75, 0.25, 0], ["I", "2c", 0.25, 0.25, 0.6788]], "relaxed_in": "r²SCAN+rVV10", "starting_structure": "a measured one from the Crystallography Open Database"}, "ground_state": {"method": "r²SCAN+rVV10", "program": "dft", "energy_above_hull_meV_per_atom": 0, "magnetic_order": "none"}, "notes_on_the_results": {"notes": ["Every transition is moved up by 0.51 eV, which without the coupling would make the least direct gap 4.57 eV, as in HSE06. The coupling narrows r²SCAN's least direct gap by 0.35 eV, to 3.71 eV, which the shift makes 4.21 eV. It narrows r²SCAN's band gap by 0.20 eV, and the same change turns the 4.20 eV in HSE06 into 3.99 eV.", "Direct absorption that is under 1 per μm, but can still matter in a thick piece, begins at the least direct gap of 4.21 eV.", "Some polarisation reaches 1 per μm at 4.57 eV, and at 5.05 eV all of them do, a spread of 0.48 eV. By axis, it is first reached at 4.57 eV across c and 5.05 eV along c.", "Up to 11 eV, the mean ε₂, smoothed, has peaks of 6.2 at 6.1 eV and 9.2 at 7.8 eV.", "Without the coupling, by the same functional and shift, absorption would reach 1 per μm at 4.90 eV, which is 0.70 eV above its band gap of 4.20 eV; the spread between polarisations would be 0.29 eV; the index at 589 nm would be 2.23; the Abbe number would be 26.8; a film's efficiency would be 0.0%.", "The onsets share the error of HSE06's gap. In our tests on crystals other than halides to which it gave 4 to 6 eV, HSE06 missed 14 measured band gaps by 0.4 eV on average, nearly always too narrow, and 28 edges of absorption by as much, either way."]}, "run_times": {"this_property": ["r²SCAN single point, 2 runs (6 atoms): 4 s (72 k-points) and 9 s (294 k-points) on 4 vCPUs (AMD EPYC).", "r²SCAN single point with band energies, 2 runs (6 atoms, 72 k-points): 7 s (bands at 20 k-points) and 8 s (bands at 65 k-points) on 4 vCPUs (AMD EPYC).", "HSE06 single point with band energies (6 atoms, 36 k-points, bands at 4 k-points): 12 s on 16 vCPUs (AMD EPYC).", "r²SCAN+SOC single point with band energies (6 atoms, 72 k-points, with a search for the band edges over many further k-points): 7 s on 16 vCPUs (AMD EPYC).", "r²SCAN+SOC single point with independent-particle optics (6 atoms, 147 k-points, 18,375-point k-mesh for the optics, 72 empty bands): 20 min on 32 vCPUs (AMD EPYC).", "r²SCAN single point with independent-particle optics (6 atoms, 147 k-points, 18,375-point k-mesh for the optics, 36 empty bands): 2.5 min on 16 vCPUs (AMD EPYC).", "r²SCAN single point with independent-particle optics (6 atoms, 128 k-points, 36 empty bands): 63 s on 4 vCPUs (AMD EPYC).", "Together these used 11 vCPU-hours."]}}